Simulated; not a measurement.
{"formula": "Hf3Ni4Sb4", "space_group": "I-42m", "property": "refractive index and optical absorption", "method": {"name": "r²SCAN by independent particles, moved to HSE06's gap, without excitons, local fields, phonons or spin–orbit coupling", "program": "dft", "known_error": "In our tests on 54 crystals with direct gaps over 1.2 eV, it missed the refractive index measured below the gap by 3% on average, while Abbe numbers were about a quarter too high, and absorption near the edge was often only half the measured."}, "notes": ["If p, d or f levels of Sb form a band edge, spin–orbit coupling mixes them, which can brighten a weak or forbidden transition, though not one that parity forbids.", "The onsets share the error of HSE06's gap. In our tests on eight compounds of Cr, Fe, Co or Ni without moments, HSE06's gap was always wider than the measured one, by 0.5 to 2.3 eV, about as much as it lay above plain r²SCAN's.", "Coordinates of k are in the reciprocal axes of the conventional cell."], "caution": "Some of these results are doubtful; see the notes after them.", "values": {"refractive_index_at_long_wavelengths": 4.12, "electronic_permittivity": 17.0, "refractive_index_at_589_nm": 5.12, "refractive_index_at_589_nm_by_polarisation": {"across c": 5.0, "along c": 5.37}, "birefringence_at_long_wavelengths": 0.036, "birefringence_at_589_nm": 0.372, "abbe_number": null, "onset_of_direct_absorption_at_1_per_μm_eV": 1.35, "onset_above_band_gap_eV": 0.5, "onset_of_direct_absorption_at_10_per_μm_eV": 1.68, "direct_absorption_at_589_nm_per_μm": 37, "efficiency_of_an_ideal_solar_cell_0.5_μm_thick_by_direct_absorption_percent": 17.8}, "structure": {"cell": {"a": 6.04, "c": 11.932}, "sites": [["Hf", "2a", 0, 0, 0], ["Hf", "4d", 0, 0.5, 0.25], ["Ni", "8i", 0.2393, 0.2393, 0.1292], ["Sb", "4c", 0, 0.5, 0], ["Sb", "4e", 0, 0, 0.2627]], "relaxed_in": "r²SCAN", "starting_structure": "a calculated one from the Open Quantum Materials Database"}, "ground_state": {"method": "r²SCAN", "program": "dft", "energy_above_hull_meV_per_atom": 0, "magnetic_order": "none"}, "notes_on_the_results": {"notes": ["Every transition is moved up by 0.15 eV, which makes the least direct gap 1.29 eV, as in HSE06. The band gap in HSE06 is 0.85 eV, and without phonons nothing is absorbed between the two.", "The transition across r²SCAN's least direct gap, at a point near k = (0.1, 0.1, 0), is weak: its Kane energy 2|p|²/m is 0.02 eV, as a mean over polarisations (0.03 across c and 0.00 along c). The first transition at that point whose mean Kane energy is 1 eV or more lies 0.74 eV higher.", "The polarisations' onsets lie close together: their spread, from where one reaches 1 per μm to where all do, is 0.03 eV.", "Up to 8 eV, the mean ε₂, smoothed, has a peak of 21 at 2.5 eV.", "Light of 589 nm lies above the direct gap, so the index there is the real part of a complex one, which we haven't tested and which can change fast with the wavelength. The mean index doesn't rise from 656 nm to 486, where it is 5.33 and 4.35, so it has no Abbe number.", "Sunlight (AM1.5G) offers 52.3 mA/cm² above the band gap of 0.85 eV, of which a film 500 nm thick on a mirror, with no reflection at its front, absorbs 34.8 by direct transitions. With only the radiative loss of a perfect absorber with that gap, a film's efficiency would be 17.8%. With so indirect a gap a real film also absorbs with a phonon's help, as silicon does, and could be far more efficient.", "Spin–orbit coupling, which is left out, narrows the least direct gap by 0.05 eV, and may move the onsets by as much.", "The remaining notes are on the crystal's structure and ground state.", "Without spin–orbit coupling, a narrow gap in r²SCAN of a compound of Sb, Te, Hg or Tl can be too wide as well as too narrow."]}, "run_times": {"this_property": ["HSE06 single point with band energies (11 atoms, 75 k-points, bands at 9 k-points): 99 s on 16 vCPUs (AMD EPYC).", "r²SCAN single point with independent-particle optics, 2 runs (11 atoms, 147 k-points): 45 s (1 k-point for the optics, 51 empty bands) and 13 min (78 empty bands) on 4 vCPUs (AMD EPYC).", "Together these used 81 vCPU-minutes."]}}